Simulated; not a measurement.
{"formula": "CeI2Br6", "space_group": "C2/c", "property": "orbital make-up of the electronic states", "method": {"name": "r²SCAN+rVV10, with Löwdin's projections of the states", "program": "our DFT code", "known_error": "In our tests on 61 crystals, our DFT code and VASP agreed within 0.05 eV on a centre and 1 point on a share nine times in ten, but another choice of orbitals often changes a share by 10 to 60% of itself, and typically moves a centre by 0.1 eV, or by 0.3 for an early metal's d and 0.7 for a metal's p."}, "notes": ["Our DFT code projects the states on free atoms' orbitals, made orthogonal by Löwdin's method, and our own script averages over energy, so counts and shares are approximate.", "A shell's centre is the mean energy of the middle 80% of its filled states, over all its element's atoms, and its marks are the means around their 10% and 90% points. Its count includes its share of the bonds, so a formally empty shell has one too.", "Energies are from the valence-band top, and states are counted down to −12 eV, or −17 for Ce 5d, I 5p and Br 4p. A shell may have gaps between its marks, so its centre is a mean and needn't be a level. Weight in a distant band can pull a mark far out, and the centre too.", "The shares of the highest filled and the lowest empty state are means over any states that are degenerate with them. Those within 0.3 eV can differ, since a flatter band nearby can outweigh that state.", "The rest of the states lies in shells that aren't named, such as most elements' outer s, or in no orbital, as between the atoms. Most metals' empty p shells aren't projected on, so their neighbours' counts and shares take in part of that weight.", "The d shell of Ce is wide enough to take in part of the neighbours' states, so its weight in the filled states can be too high.", "These states are calculated without spin–orbit coupling, which would split Br 4p, Ce 4f and I 5p, and could mix or swap the make-up of the band edges.", "The remaining notes are on the crystal's structure and ground state.", "r²SCAN leaves the 4f electron of trivalent Ce at the Fermi level, which can make an insulator a metal. A partly filled 4f shell has several states in r²SCAN, and a calculation can end in one that is up to 0.1 eV per atom above the lowest.", "The ground state's two gaps alone don't show whether spin–orbit coupling has inverted the bands.", "With spin–orbit coupling a gap in r²SCAN+rVV10 is usually too narrow, unless the bands are inverted, so it needn't be nearer the real one than the gap without."], "caution": "The crystal's structure or ground state is in some doubt; see the notes after the results.", "values": {"filled_shells": {"Ce 5d": {"electrons_per_atom": 2.0, "centre_eV": null, "lower_mark_eV": null, "upper_mark_eV": -1.8}, "Ce 4f": {"electrons_per_atom": 1.0, "centre_eV": -1.73, "lower_mark_eV": -2.5, "upper_mark_eV": -0.9}, "I 5p": {"electrons_per_atom": 4.8, "centre_eV": -1.6, "lower_mark_eV": -4.8, "upper_mark_eV": -0.2}, "Br 4p": {"electrons_per_atom": 5.2, "centre_eV": -2.36, "lower_mark_eV": -4.0, "upper_mark_eV": -1.3}}, "shares_within_0.3_eV_of_the_valence_band_top_percent": {"I 5p": 82, "Br 4p": 16, "Ce 4f": 2, "the rest": 1}, "shares_within_0.3_eV_of_the_conduction_band_bottom_percent": {"Ce 4f": 95, "Br 4p": 4}, "shares_of_the_highest_filled_state_percent": {"I 5p": 72, "Br 4p": 24, "Ce 4f": 4}, "shares_of_the_lowest_empty_state_percent": {"Ce 4f": 99, "Br 4p": 1}}, "structure": {"cell": {"a": 14, "b": 12.969, "c": 7.716, "beta": 98.78}, "sites": [["Ce", "4e", 0, 0.0868, 0.25], ["I", "8f", 0.1368, 0.5001, 0.1621], ["Br", "8f", 0.1049, 0.0749, 0.9576], ["Br", "8f", 0.1245, 0.2246, 0.406], ["Br", "8f", 0.1343, 0.3534, 0.9095]], "relaxed_in": "r²SCAN+rVV10", "starting_structure": "a calculated one from the Alexandria database"}, "ground_state": {"method": "r²SCAN+rVV10", "program": "our DFT code", "energy_above_hull_meV_per_atom": 60, "magnetic_order": "none"}, "notes_on_the_results": {"notes": ["Part of Ce 5d lies far down, among the s bands, which pull its lower mark down to −13.9 eV, and can pull its centre too, which comes out at −3.92 eV, so neither is given as a value.", "The remaining notes are on the crystal's structure and ground state.", "In r²SCAN+rVV10, a gap as narrow as this crystal's is often half the real one, or less.", "Its Ce comes out tetravalent, with no moment, which is doubtful in a compound without N, O, F or Cl: in our tests Ce was trivalent in all 30 such compounds that had a gap and a measured structure, though most of their formulas ask for that. So the real crystal, if it exists, may have moments on Ce, and then a narrower gap or none, whatever the method's usual error."]}, "run_times": {"this_property": ["Our DFT code, r²SCAN+rVV10 single point with density of states (18 atoms, 36 k-points, 288-point k-mesh for the density of states): 1.8 min on 16 vCPUs (Intel Xeon)."]}}